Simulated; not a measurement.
{"material": "amorphous SiO₂/largely crystalline HfO₂ with an oxide layer of In, at 3.6×10¹⁴ cations/cm²", "family": "thinner and thicker dipole layers between amorphous silica and largely crystalline hafnia", "design": {"dopant": "In", "codopant": null, "share": 50, "cations": 4}, "added_cations_1e14_per_cm2": {"In": 3.63}, "method": "Learned potentials made this structure. NEP89 quenched the two films, and PET-MAD relaxed them, and then, with every mass set to 25 u, melted the middle of the stack at 5000 K, held it at 3200 K for 4.5 ps, cooled it to 1400 K in 9 ps and then to 100 K, and relaxed it. r²SCAN at 500 eV (PAW, Γ point, dipole correction) then relaxed it for up to 12 steps, towards 0.12 eV/Å. Atoms tagged 0 stayed where the potentials put them, and those tagged 2 moved as one body. The undoped stacks' and crystalline oxides' values were calculated beforehand in the DFT code, with the same PAW files. A threshold shift is the vacuum step of a blank, which is the same stack with a layer of HfO₂, less this stack's. The blank's layer has as many cations as this one. What HSE06 adds to the blank is taken from a blank with eight. No cell was tested for whether bonds still join the silica to the hafnia.", "check_against_measurements": "At this dose the method failed its check. With La, Al and Y, mean shifts from the blank were 0.165 V off, where predicting no shift gives 0.166, though the three came out in the measured order. From the stack with no layer, which wasn't the check's zero, they were 0.05 V off. The measured values were interpolated or scaled from other doses, and the other elements and quantities are unchecked at this one. No measured shift was compared for In.", "limits": "There is no silicon channel, gate metal or fixed charge, and the layer was put at the interface by hand. The potentials have no explicit long-range electrostatics. PET-MAD's energies favour large dipoles more than r²SCAN's do, so it probably exaggerates differences between layers. The slab's free faces can set its gap. The melt's height is fixed by an assumed volume for each oxide, which the added thickness mostly repeats.", "note": "This is one small glass. Its step scatters from glass to glass by 0.6 to 1.2 V, depending on the layer, so only the mean of many is a prediction. A state's shares are as the DFT code divides it among the atoms, and another division would give other shares.", "zero_of_the_shifts": "The blank only adds HfO₂ to HfO₂, which should shift nothing, yet its vacuum step lies 0.21 ± 0.05 V from that of the stack with no layer, for an unknown cause. So the zero of these shifts is unsure by about that much, and those from the blank were mostly more negative than the measured ones. This layer's mean shift is negative from the blank and positive from the stack with no layer, so the calculation doesn't show which way it moves a threshold.", "threshold_shift_of_all_cells_V": {"mean": -0.152, "standard_error": 0.062, "cells": 127, "mean_from_the_stack_with_no_layer": 0.06}, "r2SCAN": {"vacuum_step_hafnia_less_silica_eV": -2.174, "slab_gap_eV": 2.718, "highest_filled_state_shares": {"Si": 0.01, "O": 0.94, "Hf": 0.01, "In": 0.04}, "lowest_empty_state_shares": {"Si": 0.02, "O": 0.54, "Hf": 0.06, "In": 0.38}, "threshold_shift_V": 0.367, "largest_force_left_eV_per_angstrom": 0.077, "dopants": {"In": {"effective_coordination_number": 4.24, "oxygen_bond_angstrom": 2.107, "share_of_its_oxygens_on_Si": 0.5, "share_of_its_oxygens_on_Hf": 0.57}}, "Si_O_Si_bridges": 41, "oxygens_on_one_Si": 15, "O_O_bonds": 0}, "structure_from_the_learned_potentials": {"cell_angstrom": [10.5, 10.5, 28.0], "elements": "Si O O Si O O Si O O O O O O O O O O O Si Si O Si O O O O Si Si O O Si O O Si Si O Si O Si Si O O O O Si Si O O O O O O O Si Si O O O Si Si Si O O Si O O O Si O O O Si O Hf Hf O Hf O O O Hf O O Hf O O O O O O Hf Hf Hf O O O O Hf O Hf Hf O O Hf Hf O O Hf O Hf Hf O Hf O Hf O Hf O O O O O Hf O O Hf O O O Hf O O O O O O O O O O O Hf O Hf O In In O In O In O O O", "tags": "1101100101110010011011110110010001000101000001111001001000110110100010101112221221122122211212112222111212211222211211112211221211212112212211121111111111", "positions_angstrom": [[4.127, 9.841, 11.653], [3.42, 6.605, 10.036], [6.627, 9.704, 5.552], [9.249, 7.508, 17.402], [10.072, 6.058, 10.73], [6.718, 4.893, 7.746], [4.509, 2.993, 8.459], [5.865, 2.98, 9.351], [7.6, 8.615, 7.844], [10.178, 1.339, 13.166], [3.209, 5.649, 15.297], [3.94, 9.924, 10.052], [5.556, 5.339, 5.409], [1.045, 4.351, 6.069], [2.852, 10.387, 12.43], [8.348, 3.036, 8.409], [1.243, 9.675, 5.683], [7.775, 4.733, 10.217], [3.458, 6.984, 11.621], [0.204, 8.68, 6.459], [4.447, 8.266, 11.86], [6.963, 0.32, 11.594], [3.061, 2.595, 13.992], [2.061, 7.288, 12.422], [4.457, 6.346, 7.528], [7.481, 1.822, 11.541], [2.627, 6.386, 13.807], [7.862, 9.688, 6.629], [9.864, 2.401, 6.372], [1.933, 2.607, 10.962], [4.021, 10.445, 8.568], [7.293, 3.114, 5.961], [2.915, 6.08, 5.436], [0.763, 2.442, 9.887], [3.371, 5.82, 8.591], [4.822, 3.277, 6.879], [7.117, 3.914, 8.99], [8.174, 5.121, 17.799], [1.555, 5.878, 6.325], [9.239, 4.664, 10.926], [3.652, 4.265, 9.008], [3.831, 10.454, 5.448], [1.917, 5.953, 7.906], [3.85, 1.557, 8.658], [6.113, 4.17, 6.407], [2.412, 9.401, 14.936], [8.268, 7.857, 10.367], [0.201, 8.785, 10.7], [5.392, 0.268, 12.26], [1.891, 1.73, 6.301], [5.171, 9.845, 7.587], [6.73, 2.354, 14.395], [8.015, 0.734, 7.117], [0.844, 2.901, 6.806], [9.672, 7.582, 11.184], [9.223, 9.119, 5.951], [2.683, 10.059, 7.733], [0.941, 3.118, 8.419], [0.018, 9.822, 9.421], [7.784, 9.092, 9.424], [2.395, 0.167, 6.246], [0.004, 1.996, 16.927], [6.641, 9.963, 10.201], [8.362, 2.306, 6.938], [0.672, 0.791, 9.643], [4.749, 7.971, 5.529], [0.517, 7.113, 6.068], [4.431, 6.442, 5.914], [8.961, 10.197, 9.395], [0.293, 8.938, 8.066], [10.011, 3.301, 10.532], [5.069, 9.499, 5.988], [8.019, 2.348, 17.366], [6.384, 5.589, 18.408], [9.77, 5.842, 14.149], [3.74, 9.048, 20.772], [4.857, 7.299, 21.061], [6.222, 0.296, 22.533], [1.01, 9.645, 14.251], [3.738, 5.553, 20.772], [4.855, 0.298, 21.058], [9.181, 4.084, 14.979], [8.982, 4.622, 12.551], [7.521, 9.042, 22.162], [3.74, 2.05, 20.77], [5.203, 7.282, 18.995], [8.99, 5.545, 20.773], [6.266, 2.042, 20.575], [8.665, 0.292, 22.583], [7.5, 0.074, 18.296], [1.37, 5.348, 18.532], [2.272, 9.046, 22.165], [3.734, 0.349, 17.138], [3.416, 3.8, 22.585], [9.462, 6.796, 15.949], [5.277, 1.555, 16.638], [8.665, 3.791, 22.582], [4.855, 3.801, 21.058], [8.67, 7.294, 22.589], [7.517, 2.042, 22.159], [9.592, 9.947, 13.661], [3.033, 7.88, 14.728], [1.167, 5.546, 13.986], [2.269, 2.048, 22.16], [3.867, 7.149, 16.66], [0.973, 3.799, 22.534], [8.992, 9.042, 20.772], [9.389, 3.823, 16.959], [2.653, 2.075, 16.858], [10.109, 7.294, 21.064], [10.105, 3.794, 21.059], [1.02, 9.037, 20.581], [7.52, 5.543, 22.162], [0.847, 4.652, 16.701], [6.21, 9.012, 18.463], [3.421, 7.301, 22.591], [1.135, 9.131, 18.408], [10.278, 7.112, 18.702], [10.373, 0.291, 18.915], [8.768, 10.456, 15.316], [6.268, 9.04, 20.577], [6.228, 7.294, 22.535], [9.116, 0.527, 17.176], [10.373, 3.787, 18.935], [6.223, 3.797, 22.533], [2.269, 5.549, 22.164], [7.704, 7.707, 17.914], [1.016, 2.042, 20.577], [2.502, 3.829, 18.818], [6.295, 1.934, 18.295], [6.267, 5.544, 20.576], [4.855, 8.96, 16.95], [1.018, 5.542, 20.579], [2.394, 7.104, 18.057], [5.027, 0.29, 18.902], [3.416, 0.3, 22.583], [8.989, 2.041, 20.769], [2.36, 0.262, 18.69], [0.978, 7.293, 22.54], [0.974, 0.298, 22.534], [5.341, 5.921, 16.796], [1.367, 2.14, 18.478], [2.169, 9.36, 16.601], [10.106, 0.293, 21.059], [9.944, 9.016, 17.221], [4.935, 1.569, 14.239], [1.748, 1.592, 12.698], [7.976, 9.955, 12.516], [2.414, 3.748, 15.58], [3.615, 0.014, 15.012], [8.369, 2.656, 13.264], [5.586, 3.773, 18.823], [3.861, 5.857, 12.783], [9.554, 7.608, 12.851]]}, "structure_after_r2SCAN": {"cell_angstrom": [10.5, 10.5, 28.0], "elements": "Si O O Si O O Si O O O O O O O O O O O Si Si O Si O O O O Si Si O O Si O O Si Si O Si O Si Si O O O O Si Si O O O O O O O Si Si O O O Si Si Si O O Si O O O Si O O O Si O Hf Hf O Hf O O O Hf O O Hf O O O O O O Hf Hf Hf O O O O Hf O Hf Hf O O Hf Hf O O Hf O Hf Hf O Hf O Hf O Hf O O O O O Hf O O Hf O O O Hf O O O O O O O O O O O Hf O Hf O In In O In O In O O O", "tags": "1101100101110010011011110110010001000101000001111001001000110110100010101112221221122122211212112222111212211222211211112211221211212112212211121111111111", "positions_angstrom": [[4.142, 9.669, 11.601], [3.445, 6.616, 9.993], [6.627, 9.704, 5.552], [9.33, 6.979, 17.278], [10.136, 5.906, 10.65], [6.718, 4.893, 7.746], [4.509, 2.993, 8.459], [5.865, 2.984, 9.35], [7.6, 8.615, 7.844], [10.232, 1.024, 13.028], [3.264, 5.207, 15.14], [3.978, 9.826, 10.012], [5.556, 5.339, 5.409], [1.045, 4.351, 6.069], [2.814, 10.152, 12.314], [8.348, 3.036, 8.409], [1.243, 9.675, 5.683], [7.781, 4.72, 10.205], [3.508, 6.83, 11.588], [0.204, 8.68, 6.459], [4.483, 8.112, 11.86], [6.965, 0.132, 11.555], [3.171, 2.229, 13.871], [2.093, 7.036, 12.368], [4.457, 6.346, 7.528], [7.484, 1.629, 11.448], [2.672, 6.021, 13.679], [7.862, 9.688, 6.629], [9.864, 2.401, 6.372], [1.954, 2.561, 10.933], [4.021, 10.445, 8.568], [7.293, 3.114, 5.961], [2.915, 6.08, 5.436], [0.782, 2.385, 9.862], [3.371, 5.82, 8.591], [4.822, 3.277, 6.879], [7.117, 3.914, 8.99], [8.26, 4.549, 17.609], [1.555, 5.878, 6.325], [9.249, 4.55, 10.868], [3.652, 4.265, 9.008], [3.831, 10.454, 5.448], [1.917, 5.953, 7.906], [3.85, 1.557, 8.658], [6.113, 4.17, 6.407], [2.479, 8.981, 14.767], [8.334, 7.718, 10.286], [0.214, 8.694, 10.704], [5.399, 0.086, 12.232], [1.891, 1.73, 6.301], [5.171, 9.845, 7.587], [6.782, 2.149, 14.296], [8.015, 0.734, 7.117], [0.844, 2.901, 6.806], [9.723, 7.421, 11.106], [9.223, 9.119, 5.951], [2.683, 10.059, 7.733], [0.941, 3.118, 8.419], [0.02, 9.77, 9.44], [7.808, 8.991, 9.418], [2.395, 0.167, 6.246], [0.122, 1.462, 16.705], [6.621, 9.78, 10.182], [8.362, 2.306, 6.938], [0.687, 0.732, 9.644], [4.749, 7.971, 5.529], [0.517, 7.113, 6.068], [4.431, 6.442, 5.914], [8.96, 10.126, 9.456], [0.293, 8.938, 8.066], [9.988, 3.164, 10.514], [5.069, 9.499, 5.988], [8.139, 1.794, 17.192], [6.463, 5.011, 18.176], [9.831, 5.508, 14.01], [3.849, 8.468, 20.551], [4.967, 6.72, 20.84], [6.332, -0.283, 22.313], [1.062, 9.245, 14.13], [3.848, 4.973, 20.552], [4.964, -0.282, 20.838], [9.327, 3.661, 14.783], [8.94, 4.454, 12.47], [7.63, 8.462, 21.941], [3.849, 1.471, 20.55], [5.254, 6.713, 18.751], [9.1, 4.966, 20.552], [6.376, 1.463, 20.354], [8.774, -0.288, 22.363], [7.594, -0.494, 18.078], [1.459, 4.828, 18.322], [2.382, 8.467, 21.945], [3.835, -0.178, 16.955], [3.525, 3.22, 22.364], [9.504, 6.305, 15.821], [5.393, 1.021, 16.444], [8.774, 3.211, 22.362], [4.964, 3.221, 20.838], [8.779, 6.714, 22.369], [7.627, 1.462, 21.939], [9.675, 9.604, 13.465], [3.093, 7.447, 14.632], [1.214, 5.202, 13.812], [2.379, 1.469, 21.94], [3.994, 6.634, 16.5], [1.083, 3.219, 22.314], [9.101, 8.462, 20.551], [9.481, 3.277, 16.745], [2.777, 1.551, 16.689], [10.218, 6.714, 20.843], [10.214, 3.214, 20.839], [1.13, 8.457, 20.361], [7.629, 4.963, 21.941], [0.917, 4.16, 16.498], [6.305, 8.457, 18.251], [3.531, 6.721, 22.371], [1.266, 8.588, 18.209], [10.354, 6.526, 18.537], [10.495, -0.231, 18.712], [8.852, 9.938, 15.162], [6.378, 8.46, 20.357], [6.337, 6.714, 22.314], [9.23, -0.01, 16.995], [10.478, 3.229, 18.717], [6.333, 3.217, 22.312], [2.379, 4.969, 21.944], [7.786, 7.132, 17.783], [1.126, 1.462, 20.356], [2.601, 3.314, 18.567], [6.416, 1.373, 18.092], [6.377, 4.964, 20.356], [4.967, 8.438, 16.735], [1.127, 4.963, 20.358], [2.467, 6.611, 17.87], [5.135, -0.268, 18.697], [3.525, -0.28, 22.363], [9.099, 1.462, 20.548], [2.48, -0.283, 18.532], [1.088, 6.714, 22.319], [1.083, -0.281, 22.314], [5.45, 5.367, 16.554], [1.464, 1.591, 18.267], [2.228, 8.926, 16.43], [10.215, -0.287, 20.839], [10.024, 8.471, 17.098], [5.041, 1.227, 14.173], [1.772, 1.373, 12.559], [7.973, 9.753, 12.453], [2.547, 3.292, 15.486], [3.716, -0.448, 14.842], [8.425, 2.39, 13.147], [5.666, 3.202, 18.611], [3.933, 5.618, 12.637], [9.601, 7.392, 12.765]]}, "run_times": ["melt and quench of 2 cells with the learned potential PET-MAD, 64 runs (154 atoms): 1,990 to 5,156 s each on 4 vCPUs (AMD EPYC, Intel Xeon).", "r²SCAN relaxation, 127 runs (154 atoms): 94 to 569 s each on 16 vCPUs (AMD EPYC, Intel Xeon).", "HSE06 single point, 4 runs (154 atoms): 332 to 412 s each on 16 vCPUs (AMD EPYC)."]}